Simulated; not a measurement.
{"formula": "Ca3RuN3", "space_group": "P6_3/m", "property": "orbital make-up of the electronic states", "method": {"name": "r²SCAN, with Löwdin's projections of the states", "program": "our DFT code", "known_error": "In our tests on 61 crystals, our DFT code and VASP agreed within 0.05 eV on a centre and 1 point on a share nine times in ten, but another choice of orbitals often changes a share by 10 to 60% of itself, and typically moves a centre by 0.1 eV, or by 0.3 for an early metal's d and 0.7 for a metal's p."}, "notes": ["Our DFT code projects the states on free atoms' orbitals, made orthogonal by Löwdin's method, and our own script averages over energy, so counts and shares are approximate.", "A shell's centre is the mean energy of the middle 80% of its filled states, over all its element's atoms, and its marks are the means around their 10% and 90% points. Its count includes its share of the bonds, so a formally empty shell has one too.", "What a shell has below the lowest energy that is counted, as in the 2s bands of N, O and F, is left out, so its count can be short.", "Energies are from the Fermi level, and states are counted down to −12 eV. A shell may have gaps between its marks, so its centre is a mean and needn't be a level. Weight in a distant band can pull a mark far out, and the centre too.", "Densities of states are of both spins, and are converged to about 5%, except beside narrow peaks and in dips. Those at the Fermi level are averaged over about 0.1 eV, so beside a steep edge they take in its tail.", "The rest of the states lies in shells that aren't named, such as most elements' outer s, or in no orbital, as between the atoms. Most metals' empty p shells aren't projected on, so their neighbours' counts and shares take in part of that weight.", "The empty d shell of Ca is projected on for the shares, and not for the counts.", "The d shell of Ca is wide enough to take in part of the neighbours' states, so its weight at the Fermi level can be too high.", "The remaining notes are on the crystal's structure and ground state.", "r²SCAN can give a metal moments that are too large, or that the real one lacks, and can choose the wrong order."], "caution": "The crystal's structure or ground state is in some doubt; see the notes after the results.", "structure": {"cell": {"a": 7.323, "c": 4.96}, "sites": [["Ca", "6h", 0.36, 0.097, 0.25], ["Ru", "2c", "1/3", "2/3", 0.25], ["N", "6h", 0.104, 0.7126, 0.25]], "relaxed_in": "r²SCAN", "starting_structure": "a calculated one, made by putting other elements into a structure from the Materials Project or the Crystallography Open Database and relaxing it with the learned potential PET-OMat"}, "values": {"filled_shells": {"Ru 4d": {"electrons_per_atom": 6.5, "centre_eV": -3.97, "lower_mark_eV": -5.9, "upper_mark_eV": -0.6}, "N 2p": {"electrons_per_atom": 4.4, "centre_eV": -3.76, "lower_mark_eV": -5.6, "upper_mark_eV": -1.7}}, "states_at_the_fermi_level_per_eV_per_atom": 0.2, "mean_states_per_eV_per_atom_in_ranges_from_the_fermi_level": {"−1.5 to 0 eV": 0.29, "−0.3 to 0 eV": 0.43, "0 to 0.3 eV": 0.34, "0 to 1.5 eV": 0.43}, "shares_at_the_fermi_level_percent": {"Ru 4d": 33, "Ca 3d": 31, "N 2p": 26, "the rest": 10}, "states_at_the_fermi_level_per_eV_per_atom_of_its_element": {"Ca 3d": 0.14, "Ru 4d": 0.46, "N 2p": 0.12}}, "ground_state": {"method": "r²SCAN", "program": "our DFT code", "energy_above_hull_meV_per_atom": 63, "magnetic_order": "antiferromagnetic"}, "notes_on_the_results": {"notes": ["Within 1.5 eV of the Fermi level the density of states, per eV and atom and averaged over about 0.1 eV, is highest (0.71) at −0.80 eV. It stays above half of that from −0.97 to −0.63 eV. Unaveraged, it is under 0.002, as in a gap or a very light band, from about −2.23 to −1.02 eV.", "The remaining notes are on the crystal's structure and ground state.", "The crystal lies 63 meV per atom above another structure of this formula, one from Alexandria in space group Cmcm.", "In its magnetic order, a distortion strains the crystal by up to 0.4% and shifts atoms by up to 0.07 Å, which is averaged out in the structure that is given.", "The ground state leaves out spin–orbit coupling, which is strong on Ru, and can change or remove the moments, and with them the order and any gap."]}, "run_times": {"this_property": ["Our DFT code, r²SCAN single point with density of states, 2 runs (28 atoms, 105 k-points, 702-point k-mesh for the density of states, spin-polarised): 4.5 to 4.7 min each on 16 vCPUs (AMD EPYC).", "Of these, the runs added for the analysis of the shells (methods run: r²SCAN) used 71 vCPU-minutes.", "Of these, the runs added for the analysis of the Fermi level (methods run: r²SCAN) used 76 vCPU-minutes.", "A calculation may also rest on runs that weren't added for it."]}}